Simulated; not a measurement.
{"formula": "Na2BaMg(PO4)2", "space_group": "P-3", "property": "Seebeck coefficient against doping and temperature", "of": {"carriers": "holes"}, "method": {"name": "Boltzmann equation at a constant relaxation time, on r²SCAN's bands with spin–orbit coupling", "program": "The DFT code and BoltzTraP2 26.3.1", "known_error": "In our only tests with gaps over 1 eV in r²SCAN, on three oxides and TiCoSb, whose gaps reach 2.2 eV, it fell short of all 14 measured coefficients, typically by a third."}, "notes": ["BoltzTraP2 interpolated the bands from 75 k-points that symmetry leaves distinct, and misses further points near the edges by about 2 meV.", "Each mass is that of one parabolic band with as many holes and the same conductivity or Seebeck coefficient.", "The values without an axis are for grains of all orientations side by side.", "While one sign of carrier conducts, the coefficient depends on how the relaxation time changes with energy, and not on its length. The second set of values has scattering in proportion to the density of states, which in doped crystals missed measurements by more, nearly always falling short, and sometimes had the wrong sign.", "Doping only moves the Fermi level in the static crystal's bands, which is crude at 10²¹ per cm³. Phonon drag and polarons are left out, and whether the crystal can be so doped or so heated isn't calculated.", "The remaining notes are on the crystal's structure and ground state.", "The gap in r²SCAN is typically 20 to 30% too narrow, by our tests."], "caution": "Some of these results are doubtful; see the notes after them.", "values": {"net_doping_per_cm3": [1e+18, 1e+19, 1e+20, 1e+21], "seebeck_coefficient_microvolt_per_K": {"300 K": [784, 586, 389, 201], "600 K": [841, 643, 444, 246], "900 K": [865, 666, 468, 268]}, "seebeck_coefficient_with_scattering_by_density_of_states_microvolt_per_K": {"300 K": [704, 506, 312, 154], "600 K": [815, 617, 419, 228], "900 K": [851, 653, 454, 257]}, "seebeck_coefficient_by_axis_microvolt_per_K": {"a": {"300 K": [786, 588, 392, 204], "600 K": [846, 647, 449, 250], "900 K": [871, 673, 475, 275]}, "c": {"300 K": [782, 584, 387, 198], "600 K": [838, 639, 441, 242], "900 K": [859, 661, 462, 263]}}, "conductivity_over_relaxation_time_1e18_per_ohm_m_s": {"300 K": [0.0064, 0.064, 0.64, 6.1], "600 K": [0.0052, 0.052, 0.52, 5.0], "900 K": [0.0043, 0.043, 0.43, 4.1]}, "conductivity_over_relaxation_time_by_axis_1e18_per_ohm_m_s": {"a": {"300 K": [0.004, 0.04, 0.4, 3.8], "600 K": [0.0033, 0.033, 0.33, 3.2], "900 K": [0.0028, 0.028, 0.28, 2.8]}, "c": {"300 K": [0.011, 0.11, 1.1, 11], "600 K": [0.0089, 0.089, 0.88, 8.5], "900 K": [0.0072, 0.072, 0.72, 6.9]}}, "fermi_level_below_the_valence_band_top_eV": {"300 K": [-0.17, -0.11, -0.05, 0.02], "600 K": [-0.39, -0.27, -0.15, -0.03], "900 K": [-0.64, -0.46, -0.28, -0.09]}, "conductivity_mass_in_electron_masses": {"300 K": [4.4, 4.4, 4.4, 4.7], "600 K": [5.4, 5.4, 5.5, 5.6], "900 K": [6.6, 6.6, 6.6, 6.8]}, "seebeck_mass_in_electron_masses": {"300 K": [9.5, 9.5, 9.5, 9.7], "600 K": [7.4, 7.4, 7.4, 7.0], "900 K": [5.9, 5.9, 5.9, 5.7]}, "highest_power_factor_over_relaxation_time_1e10_W_per_m_K2_s": {"300 K": 24, "600 K": 30, "900 K": 30}, "doping_at_that_power_factor_per_cm3": {"300 K": 1e+21, "600 K": 1e+21, "900 K": 1e+21}, "seebeck_coefficient_at_that_power_factor_microvolt_per_K": {"300 K": 201, "600 K": 246, "900 K": 268}, "gap_of_these_bands_eV": 6.06}, "structure": {"cell": {"a": 5.299, "c": 6.966}, "sites": [["Na", "2d", "1/3", "2/3", 0.3203], ["Ba", "1a", 0, 0, 0], ["Mg", "1b", 0, 0, 0.5], ["P", "2d", "1/3", "2/3", 0.7563], ["O", "2d", "1/3", "2/3", 0.9754], ["O", "6g", 0.1282, 0.3565, 0.678]], "relaxed_in": "r²SCAN", "starting_structure": "a measured one from the Crystallography Open Database"}, "ground_state": {"method": "r²SCAN", "program": "dft", "energy_above_hull_meV_per_atom": 0, "magnetic_order": "none"}, "notes_on_the_results": {"notes": ["The bands have a gap of 6.06 eV, against a gap of 6.06 eV without spin–orbit coupling.", "Within 0.3 eV of their top, the valence bands have maxima at a point near k = (0.67, −0.33, 0.02) (2 valleys), at A (one valley, 0.02 eV lower), at A (one valley, 0.04 eV lower) and at M (3 valleys, 0.17 eV lower). Here k is in the reciprocal axes of the conventional cell. Valleys with a barrier of under 15 meV between them count as one.", "The highest power factor is sought among the dopings of 10¹⁷ to 10²¹ per cm³ that give the coefficient the carriers' own sign, and leave the Fermi level within 0.5 eV of the gap. At 300, 600 and 900 K it is still rising at one of those limits."]}, "run_times": {"this_property": ["r²SCAN+SOC single point with band energies, 2 runs (14 atoms, 72 k-points): 17 s (bands at 63 k-points) and 19 s (bands at 52 k-points) on 16 vCPUs (AMD EPYC).", "BoltzTraP2, band interpolation and Boltzmann transport (14 atoms, 7 bands, 75 irreducible k-points): 4 s on 4 vCPUs (Intel Xeon).", "BoltzTraP2, band interpolation and search for valleys (14 atoms, 7 bands, 75 irreducible k-points): 2 s on 4 vCPUs (Intel Xeon).", "Together these used 10 vCPU-minutes."]}}